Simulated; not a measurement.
{"formula": "C14H11NO2", "space_group": "P-1", "property": "relaxed structure and formation energy", "method": {"name": "r²SCAN+rVV10", "program": "dft", "known_error": "On molecular and organic crystals with hydrogen in our tests, none with a Hubbard U, it put 14 formation energies 0.1 eV per atom below their measured enthalpies, and made volumes 5% too small, on average. Its competing phases and elements may have used any of our builds. Put on one zero, their energies agreed within 0.13 meV per atom in nine of ten, but about one magnetic run in fifty ended in another state."}, "notes": ["The hull is built from a list of measured and predicted phases of these elements, in the same method. Most of those were relaxed by a learned potential and then loosely by DFT, which in a few left the potential's cell as it was.", "The formation energy leaves out zero-point energy, which matters with so much hydrogen.", "The cohesive energy is relative to free atoms, and not to free molecules.", "An organic compound can lie far above the hull and still keep, since its bonds change only over high barriers.", "The groups are judged by their atoms' distances, and leave out bonds to metals.", "A label such as C1 counts that element's sites, in the structure's order.", "The formation energy is relative to graphite, H₂ molecules, O₂ molecules and N₂ molecules.", "Our list of phases has no other structure of this formula, so none was compared.", "In a crystal of molecules, the gap in r²SCAN+rVV10 was typically 35 to 45% narrower than by G₀W₀ in our tests."], "values": {"formation_energy_eV_per_atom": -0.102, "energy_above_hull_meV_per_atom": 227, "cohesive_energy_eV_per_atom": 5.25, "band_gap_eV": 2.29, "gap_is_direct": false, "least_direct_gap_eV": 2.34, "density_g_per_cm3": 1.44, "volume_Å3_per_atom": 9.26, "magnetic_order": "none", "covalent_groups_of_non_metals_per_formula_unit": {"C14H11NO2": 1}, "dimensions_of_bonding": 0, "is_polar": false, "nearest_neighbours_Å": {"C–H": 1.08, "C–O": 1.22, "C–N": 1.33, "C–C": 1.38}, "neighbours": {"C1, C2, C5, C6, C9, C10, C13 and C14": "1 H at 1.08 to 1.09 Å and 2 C at 1.38 to 1.40 Å (C–C–C 117 to 121°)", "C3": "3 C (2 at 1.40 and 1 at 1.47 Å)", "C4": "3 H (2 at 1.09 and 1 at 1.10 Å) and 1 C at 1.50 Å", "C7 and C11": "1 N at 1.33 to 1.34 Å and 2 C at 1.39 to 1.50 Å", "C8 and C12": "1 O at 1.22 Å and 2 C at 1.47 to 1.54 Å", "H1, H2, H3, H4, H5, H6, H7, H8, H9, H10 and H11": "1 C at 1.08 to 1.10 Å", "O1 and O2": "1 C at 1.22 Å", "N": "2 C at 1.33 and 1.34 Å (118° apart)"}, "lowest_mixture_of_other_formulas": [{"formula": "C", "share_of_atoms": 0.464}, {"formula": "NH3·H2O", "space_group": "Pbca", "share_of_atoms": 0.25, "formation_energy_eV_per_atom": -0.675}, {"formula": "CH4", "space_group": "I-43m", "share_of_atoms": 0.179, "formation_energy_eV_per_atom": -0.258, "structure_is_from": "the Materials Project"}, {"formula": "H2O", "space_group": "R-3", "share_of_atoms": 0.107, "formation_energy_eV_per_atom": -1.067, "structure_is_from": "the Materials Project"}], "energy_above_that_mixture_meV_per_atom": 227}, "structure": {"cell": {"a": 7.689, "b": 7.686, "c": 9.017, "alpha": 90.54, "beta": 101.63, "gamma": 96.14}, "sites": [["C", "2i", 0.0311, 0.3896, 0.3229], ["C", "2i", 0.022, 0.2047, 0.5375], ["C", "2i", 0.0661, 0.7224, 0.5945], ["C", "2i", 0.1446, 0.2399, 0.97], ["C", "2i", 0.215, 0.4246, 0.3696], ["C", "2i", 0.2056, 0.2384, 0.5831], ["C", "2i", 0.2189, 0.071, 0.0122], ["C", "2i", 0.259, 0.7698, 0.6476], ["C", "2i", 0.268, 0.027, 0.1643], ["C", "2i", 0.302, 0.3473, 0.4984], ["C", "2i", 0.3196, 0.8205, 0.9369], ["C", "2i", 0.3448, 0.7142, 0.8067], ["C", "2i", 0.3465, 0.8748, 0.201], ["C", "2i", 0.375, 0.7684, 0.0848], ["H", "2i", 0.0372, 0.55, 0.7774], ["H", "2i", 0.0556, 0.8814, 0.3996], ["H", "2i", 0.0663, 0.2306, 0.8548], ["H", "2i", 0.0619, 0.2757, 0.048], ["H", "2i", 0.2546, 0.3448, 0.9763], ["H", "2i", 0.2909, 0.5086, 0.3039], ["H", "2i", 0.2466, 0.1136, 0.2529], ["H", "2i", 0.2733, 0.1772, 0.6829], ["H", "2i", 0.3854, 0.8433, 0.3192], ["H", "2i", 0.446, 0.3698, 0.5319], ["H", "2i", 0.4386, 0.6492, 0.1053], ["O", "2i", 0.357, 0.8471, 0.5732], ["O", "2i", 0.4325, 0.5903, 0.8187], ["N", "2i", 0.2418, 0.9667, 0.9]], "relaxed_in": "r²SCAN+rVV10", "before_relaxation": {"source": "a measured one from the Crystallography Open Database", "space_group": "P-1", "cell": {"a": 7.953, "b": 8.044, "c": 9.123, "alpha": 90.95, "beta": 101.25, "gamma": 93.65}, "sites": [["C", "2i", 0.024, 0.3883, 0.3185], ["C", "2i", 0.027, 0.2074, 0.5248], ["C", "2i", 0.0636, 0.72, 0.6018], ["C", "2i", 0.1499, 0.2245, 0.9677], ["C", "2i", 0.1999, 0.422, 0.3632], ["C", "2i", 0.2019, 0.2391, 0.567], ["C", "2i", 0.2257, 0.0618, 0.0108], ["C", "2i", 0.2492, 0.7619, 0.6491], ["C", "2i", 0.2763, 0.02, 0.1595], ["C", "2i", 0.2882, 0.3452, 0.486], ["C", "2i", 0.3183, 0.8158, 0.9348], ["C", "2i", 0.3384, 0.7104, 0.805], ["C", "2i", 0.3498, 0.8726, 0.1943], ["C", "2i", 0.3742, 0.7676, 0.0802], ["H", "2i", 0.036, 0.555, 0.766], ["H", "2i", 0.036, 0.867, 0.421], ["H", "2i", 0.0719, 0.2103, 0.8731], ["H", "2i", 0.0891, 0.2602, 0.0425], ["H", "2i", 0.2402, 0.3069, 0.96], ["H", "2i", 0.253, 0.5, 0.304], ["H", "2i", 0.257, 0.099, 0.233], ["H", "2i", 0.264, 0.181, 0.657], ["H", "2i", 0.387, 0.842, 0.297], ["H", "2i", 0.408, 0.369, 0.515], ["H", "2i", 0.422, 0.667, 0.094], ["O", "2i", 0.3385, 0.8308, 0.5712], ["O", "2i", 0.4224, 0.5894, 0.8159], ["N", "2i", 0.2445, 0.9593, 0.8983]]}}, "measured": ["Measured at an unlisted temperature: a = 7.953 Å, b = 8.044 Å, c = 9.123 Å, α = 90.95°, β = 101.25° and γ = 93.65° (Acta Crystallographica E, 2002; COD 2201414). The relaxed volume is 9.2% smaller. In the measured cell, the relaxed fractional coordinates put every atom but H within 0.19 Å of its measured place, and every H within 0.34 Å. A measured place of H is often rough, above all where it was found with X-rays, which hardly see H and put it too near the atom that it is bonded to."], "notes_on_the_results": {"notes": ["DFT reaches this structure both by itself and after a learned potential has taken the relaxation's first steps. No distortion of lower symmetry was looked for, except any that an order of spins or orbitals brings, so the crystal may be unstable against one.", "Its volume ends 9% smaller than in the measured structure from which it began. The calculation leaves out thermal and zero-point expansion.", "The strongest bonds, judged by their lengths, form separate C₁₄H₁₁O₂N groups, and the shortest contact between those is H–H at 2.21 Å. Between atoms other than H it is C–C at 3.18 Å.", "No moments survive from a start with parallel spins.", "The band gap is indirect, from the zone-boundary point k = (0.5, 0, −0.5) to the zone-boundary point k = (0.5, −0.5, 0). The least direct gap lies at a point near k = (0.47, 0.33, −0.45). Here k is in the reciprocal axes of the conventional cell."]}, "run_times": {"relaxation_and_ground_state": ["The learned potential PET-MAD, first guess at the structure, which DFT may not use (56 atoms): 31 s on 4 vCPUs (AMD EPYC).", "r²SCAN+rVV10 single point, 2 runs (56 atoms, 18 k-points, spin-polarised): 22 s each on 16 vCPUs (Intel Xeon).", "r²SCAN+rVV10 relaxation, 5 runs (56 atoms): from 10 s (12 k-points, 12 steps) to 43 s (75 k-points, 2 steps) on 16 vCPUs, summing to 92 s.", "r²SCAN+rVV10 single point with band energies, 3 runs (56 atoms, 18 k-points): from 4 s (bands at 15 k-points) to 15 s (bands at 59 k-points) on 16 vCPUs, summing to 32 s.", "Together these used 47 vCPU-minutes."]}}